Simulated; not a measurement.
{"conductor": "Ru (hcp)", "space_group": "P6_3/mmc (194)", "shape": "a free-standing (11-20) film", "atoms_in_the_bare_cut's_repeat": "Ru10", "cover_on_the_upper_face": "F", "nominal_thickness_nm_at_r²SCAN's_lattice": 0.68, "series": ["The (11-20) films of Ru (hcp), with F on the upper face", "Covers on the 0.68 nm (11-20) film of Ru (hcp)"], "about": "The ballistic conductance counts the channels that are open along the current, with the atoms at rest. It's the most that this perfect periodic structure could pass, with ideal contacts, and isn't a resistivity: a real line conducts far less once it's longer than a mean free path, and roughness can scatter its surface's states most.", "method": "Plane-wave PAW DFT in VASP, in r²SCAN, PBEsol and RPBE, at 450 eV, with the datasets F and Ru_pv, about 13 Å of vacuum and no dipole correction. The structure is r²SCAN's, and in PBEsol and RPBE it's scaled evenly to that method's own bulk volume, without being relaxed again. The self-consistent run, which gives the work function, has a Gaussian smearing of 0.06 eV, and k-points that span 60 Å or more. In its fixed potential we took the bands and their slopes at 220 k-points in r²SCAN. Our own script then continued each level linearly across its cell of that mesh, found the chemical potential at 300 K, and averaged the number of open channels over the electrons' energies. The bulk's values are calculated likewise, along the same direction. The nominal thickness is that of a layer that holds the conductor's atoms at the bulk's mean volume for an atom. The adsorption energy is over the bare film and half of a molecule of F2, at 0 K and with no zero-point energy, so a negative one binds. 1 fΩ m² is 10⁻¹⁵ Ω m², and one quantum is 77.5 µS.", "structure_found_by": "It's a flat cut through the crystal. It keeps r²SCAN's bulk lattice along its plane, in the shortest repeat. PBEsol relaxed all its atoms, both as cut and from a shaken start with no symmetry. The shaken one ended no lower, to within 5 meV, so r²SCAN then relaxed the other. Longer repeats and other packings weren't searched, so it needn't be the lowest form, and a real film might reconstruct or break up. One F atom in each repeat was then set on the upper face at 6 places in turn, and the whole film was shaken and relaxed in PBEsol. Those ended up to 0.43 eV apart, and r²SCAN relaxed the lowest, in any symmetry that it nearly had and that cost it no energy. It did the same for the next that was over 0.02 eV higher, and this is the lower of the two. Other coverages, other orders and starts beneath the face weren't tried. The cover has one atom in each repeat of the bare film, or 5.0 per nm². It's perfectly ordered, so it changes the bands but scatters nothing. Its atoms lie 4.3 Å apart, in rows that are 4.7 Å apart and run at 0° to [0001] and 90° to [1-100]. r²SCAN's relaxation has 0.1 eV of smearing, and k-points that span 40 Å or more. With those it also tried a start with parallel moments and one with mixed signs. The cell is 0.131 eV lower with moments, so it was relaxed again with them, and the other methods start from those. Each method's final run also started from larger moments, whose state is taken, with no further relaxation, if it's over 3 meV lower. Another magnetic order may be lower still. The bare film, with which it's compared, is magnetic.", "tests": "Our sums gave free electrons' exact conductance within 1% in one, two and three dimensions, but they can miscount at a node or a small gap, usually upwards, unless the mesh there is very fine. Several metals' bulk conductances are within about 1% of those that a second code, our DFT code, gave by another method, and CoSi's and CuAl2's within 3%. A finer mesh moved most tested bulks' by at most about 1%. In seven films, of Cu, Ru, Mo, NiAl, MoP, CoSi and NbAs, a cutoff of 600 eV, 5 Å more vacuum, denser k-points or a finer mesh for the bands moved r²SCAN's conductance by at most 1.1%, its excess energy by 0.4% and its work function by 0.03 eV (0.7%). ", "lab_check": "The conductance hasn't been checked against measurements. The work functions missed our check, on 24 clean faces of ten elements, in films of 1.5 nm or more, against Derry, Kern and Worth's recommended values (as arXiv:1902.07811 quotes them). On average r²SCAN's were 0.28 eV (5.9%) off, PBEsol's 0.20 eV (4.2%) and RPBE's 0.41 eV (8.7%), mostly too low, where our mark was 5%. Their changes between faces were 38 to 43% off, against a mark of 35%, though about 89% had the right sign.", "doubts": ["Some of these results are doubtful; see the notes after them."], "results": {"r²SCAN": {"ballistic_conductance_along": {"[0001]": {"in_quanta_of_2e2_over_h_per_nm_of_width": 7.36, "per_area_of_the_cross_section_per_fOhm_m2": 0.843, "the_bulk's_per_fOhm_m2": 1.68, "over_the_bulk's": 0.501, "over_the_bare_film's": 0.759, "quanta_with_the_chemical_potential_shifted_by_eV": {"-0.2": 8.34, "-0.1": 7.46, "+0.1": 7.13, "+0.2": 6.83}, "percent_in_the_up_spin": 49, "conductivity_over_the_bulk's_if_all_states_had_one_lifetime": 0.209}, "[1-100]": {"in_quanta_of_2e2_over_h_per_nm_of_width": 5.52, "per_area_of_the_cross_section_per_fOhm_m2": 0.631, "the_bulk's_per_fOhm_m2": 1.41, "over_the_bulk's": 0.449, "over_the_bare_film's": 0.909, "quanta_with_the_chemical_potential_shifted_by_eV": {"-0.2": 6.27, "-0.1": 6.08, "+0.1": 5.3, "+0.2": 4.6}, "percent_in_the_up_spin": 52, "conductivity_over_the_bulk's_if_all_states_had_one_lifetime": 0.142}}, "density_of_states_at_the_chemical_potential_per_eV_and_atom_of_the_conductor": 1.14, "the_bulk's_density_of_states": 0.771, "mean_of_the_two_faces'_work_functions_eV": 5.09, "adsorption_energy_eV_per_atom": -3.68, "moments_in_the_atoms'_spheres_muB": {"least": -0.94, "most": 1.04, "sum": 0.23}}, "PBEsol": {"lengths_scaled_by": 0.9942, "ballistic_conductance_along": {"[0001]": {"in_quanta_of_2e2_over_h_per_nm_of_width": 9.51, "per_area_of_the_cross_section_per_fOhm_m2": 1.09, "the_bulk's_per_fOhm_m2": 1.69, "over_the_bulk's": 0.646, "over_the_bare_film's": 0.766, "quanta_with_the_chemical_potential_shifted_by_eV": {"-0.2": 7.8, "-0.1": 8.68, "+0.1": 9.31, "+0.2": 9.51}, "conductivity_over_the_bulk's_if_all_states_had_one_lifetime": 0.236}, "[1-100]": {"in_quanta_of_2e2_over_h_per_nm_of_width": 6.05, "per_area_of_the_cross_section_per_fOhm_m2": 0.697, "the_bulk's_per_fOhm_m2": 1.42, "over_the_bulk's": 0.492, "over_the_bare_film's": 0.848, "quanta_with_the_chemical_potential_shifted_by_eV": {"-0.2": 5.94, "-0.1": 6.05, "+0.1": 6.02, "+0.2": 6.42}, "conductivity_over_the_bulk's_if_all_states_had_one_lifetime": 0.157}}, "density_of_states_at_the_chemical_potential_per_eV_and_atom_of_the_conductor": 1.48, "the_bulk's_density_of_states": 0.777, "mean_of_the_two_faces'_work_functions_eV": 5.13, "adsorption_energy_eV_per_atom": -3.51, "moments_in_the_atoms'_spheres_muB": "none"}, "RPBE": {"lengths_scaled_by": 1.0099, "ballistic_conductance_along": {"[0001]": {"in_quanta_of_2e2_over_h_per_nm_of_width": 7.78, "per_area_of_the_cross_section_per_fOhm_m2": 0.881, "the_bulk's_per_fOhm_m2": 1.65, "over_the_bulk's": 0.534, "over_the_bare_film's": 0.655, "quanta_with_the_chemical_potential_shifted_by_eV": {"-0.2": 8.66, "-0.1": 8.23, "+0.1": 7.92, "+0.2": 8.35}, "percent_in_the_up_spin": 53, "conductivity_over_the_bulk's_if_all_states_had_one_lifetime": 0.209}, "[1-100]": {"in_quanta_of_2e2_over_h_per_nm_of_width": 5.89, "per_area_of_the_cross_section_per_fOhm_m2": 0.667, "the_bulk's_per_fOhm_m2": 1.38, "over_the_bulk's": 0.482, "over_the_bare_film's": 0.747, "quanta_with_the_chemical_potential_shifted_by_eV": {"-0.2": 5.88, "-0.1": 5.89, "+0.1": 5.78, "+0.2": 5.54}, "percent_in_the_up_spin": 51, "conductivity_over_the_bulk's_if_all_states_had_one_lifetime": 0.159}}, "density_of_states_at_the_chemical_potential_per_eV_and_atom_of_the_conductor": 1.34, "the_bulk's_density_of_states": 0.845, "mean_of_the_two_faces'_work_functions_eV": 4.92, "adsorption_energy_eV_per_atom": -3.23, "moments_in_the_atoms'_spheres_muB": {"least": -0.38, "most": 0.53, "sum": 0.37}}}, "agreement_on_the_conductance_per_area": {"[0001]": {"range_across_methods_as_percent_of_their_mean": 27, "it_is": "below the bulk's in every method"}, "[1-100]": {"range_across_methods_as_percent_of_their_mean": 10, "it_is": "below the bulk's in every method"}}, "inside_the_film": {"about": "In r²SCAN. The shares of the conductance along [0001] weigh each state by its projections on the atoms' spheres, which favour d orbitals.", "layers": 5, "spacings_of_the_top_layers_in_the_bulk_and_here_A": [[1.354, 1.278], [1.354, 1.352], [1.354, 1.36]], "the_cover": {"atoms_per_nm2": 5.0, "height_over_the_conductor's_highest_atom_A": 1.59, "bonds_within_1.25_times_its_shortest_A": {"Ru": [2.1, 2.1]}, "percent_of_the_conductance": 0.9}, "percent_of_the_conductance_by_layer_from_the_top": [["Ru2", 19.1], ["Ru2", 16.6], ["Ru2", 19.1], ["Ru2", 19.1], ["Ru2", 25.1]]}, "structure_in_r²SCAN": {"repeat_A": [[4.2646, 0.0, 0.0], [0.0, 4.6915, 0.0]], "currents'_directions": {"[0001]": [1.0, 0.0, 0.0], "[1-100]": [0.0, 1.0, 0.0]}, "atoms_A": [["Ru", 3.252, 0.823, 7.526], ["Ru", 1.16, -0.676, 7.526], ["Ru", 3.279, 3.152, 8.775], ["Ru", 1.133, 1.687, 8.775], ["Ru", 3.287, 0.847, 10.135], ["Ru", 1.125, -0.7, 10.135], ["Ru", 3.247, 3.163, 11.487], ["Ru", 1.165, 1.676, 11.487], ["Ru", 3.24, 0.884, 12.765], ["Ru", 1.173, -0.737, 12.765], ["F", 0.074, 0.074, 14.355]], "their_moments_muB": [-0.97, -0.97, -0.01, -0.01, 0.03, 0.03, -0.06, -0.06, 1.02, 1.02, 0.05]}, "notes_on_the_results": {"doubts": ["It has moments in r²SCAN, unlike the bulk in these runs. r²SCAN tends to overestimate a metal's moments, so they may be too large or spurious.", "The methods differ by over half on the largest moment, which is part of their spread."]}, "run_times": ["r²SCAN relaxation of a bulk crystal, in VASP, 2 runs (2 atoms): 24 to 67 s each on 16 vCPUs (AMD EPYC).", "r²SCAN bands of a bulk crystal, in VASP (2 atoms): 178 s on 16 vCPUs (AMD EPYC).", "PBEsol relaxation of a bulk crystal, in VASP, 2 runs (2 atoms): 9 to 29 s each on 16 vCPUs (AMD EPYC).", "PBEsol bands of a bulk crystal, in VASP (2 atoms): 74 s on 16 vCPUs (AMD EPYC).", "RPBE relaxation of a bulk crystal, in VASP, 2 runs (2 atoms): 18 to 44 s each on 16 vCPUs (AMD EPYC, Intel Xeon).", "RPBE bands of a bulk crystal, in VASP (2 atoms): 67 s on 16 vCPUs (AMD EPYC).", "PBEsol relaxation of a film, in VASP, 10 runs (10 to 11 atoms): 98 to 2,273 s each on 16 vCPUs (AMD EPYC, Intel Xeon).", "r²SCAN relaxation of a film, in VASP, 6 runs (10 to 11 atoms): 599 to 3,171 s each on 16 vCPUs (AMD EPYC, Intel Xeon).", "r²SCAN single point of a film, in VASP, 9 runs (10 to 11 atoms): 527 to 4,010 s each on 16 vCPUs (AMD EPYC, Intel Xeon).", "r²SCAN bands of a film, in VASP, 2 runs (10 to 11 atoms): 2,648 to 7,073 s each on 16 vCPUs (AMD EPYC).", "r²SCAN single point of a bulk crystal, in VASP (2 atoms): 169 s on 16 vCPUs (AMD EPYC).", "PBEsol bands of a film, in VASP, 2 runs (10 to 11 atoms): 855 to 2,674 s each on 16 vCPUs (Intel Xeon).", "PBEsol single point of a film, in VASP, 3 runs (10 to 11 atoms): 492 to 1,038 s each on 16 vCPUs (AMD EPYC).", "PBEsol single point of a bulk crystal, in VASP (2 atoms): 39 s on 16 vCPUs (Intel Xeon).", "RPBE bands of a film, in VASP, 2 runs (10 to 11 atoms): 1,141 to 3,944 s each on 16 vCPUs (AMD EPYC, Intel Xeon).", "RPBE single point of a film, in VASP, 3 runs (10 to 11 atoms): 448 to 1,149 s each on 16 vCPUs (AMD EPYC, Intel Xeon).", "RPBE single point of a bulk crystal, in VASP (2 atoms): 88 s on 16 vCPUs (AMD EPYC).", "PBEsol relaxation of a film, in VASP, which ended unfinished, 2 runs (11 atoms): 2,422 to 2,793 s each on 16 vCPUs (AMD EPYC).", "r²SCAN relaxation of a film, in VASP, which ended unfinished (11 atoms): 1,583 s on 16 vCPUs (AMD EPYC).", "r²SCAN relaxation of a molecule, in VASP, 2 runs (2 atoms): 22 to 31 s each on 16 vCPUs (AMD EPYC).", "r²SCAN single point of a molecule, in VASP (2 atoms): 42 s on 16 vCPUs (AMD EPYC).", "PBEsol relaxation of a molecule, in VASP, 2 runs (2 atoms): 6 to 47 s each on 16 vCPUs (AMD EPYC).", "PBEsol single point of a molecule, in VASP (2 atoms): 12 s on 16 vCPUs (AMD EPYC).", "RPBE relaxation of a molecule, in VASP, 2 runs (2 atoms): 8 to 17 s each on 16 vCPUs (AMD EPYC).", "RPBE single point of a molecule, in VASP (2 atoms): 12 s on 16 vCPUs (AMD EPYC)."]}